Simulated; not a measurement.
{"formula": "Ir2ZrIn", "space_group": "Pmmm", "property": "optical response and colour of a metal", "method": {"name": "r²SCAN", "program": "dft", "known_error": "In our tests on 21 metals, its reflectance near 633 nm missed the measured one by 4 percentage points in the median, but by 19 to 28 in copper, TiN and AuAl₂, and in an earlier test by 38 in VN."}, "notes": ["The spectrum is that of independent particles, without local fields or spin–orbit coupling. The free electrons' damping isn't calculated, but taken as 0.1 eV. The transitions between bands are smeared by 0.1 eV, and their lifetimes, which would smooth peaks and dips, are left out.", "A reflectance is a flat surface's at normal incidence, and the colour is that of its mirror reflection in daylight. They and ε are means over polarisations. The film is free-standing and has that mean ε, and the sunlight is AM1.5G. The sphere is far smaller than the wavelength, and a value for a range is a mean over photon energy.", "The lowest plasmon is taken as the first energy at which ε₁ rises through zero with an ε₂ under 2, or under 5 if that zero is sharp. The strongest peak of energy loss can lie far higher. Over 8 eV ε₁ often grazes zero, so the plasmon can be many eV wide, and another zero could have counted. Its energy hasn't been tested against measurement."], "caution": "The crystal's structure or ground state is in some doubt; see the notes after the results.", "values": {"unscreened_plasma_energy_of_free_electrons_eV": 5.08, "least_unscreened_plasma_energy_over_polarisations_eV": 2.33, "polarisation_of_plasmon_and_onset": "along b", "lowest_plasmon_eV": 14.42, "interband_onset_eV": null, "reflectance_percent": {"450 nm": 52, "550 nm": 49, "633 nm": 49, "650 nm": 49}, "permittivity_at_633_nm": {"ε1": 11, "ε2": 21}, "interband_ε2": {"0.5 eV": 9.6, "0.75 eV": 17, "1 eV": 12, "1.25 eV": 14, "1.5 eV": 17, "2 eV": 21, "3 eV": 17, "5 eV": 14}, "colour_CIELAB": {"L*": 76, "a*": 0, "b*": -2, "C*": 2}, "sunlight_absorbed_by_an_opaque_piece_percent": 46, "daylight_through_a_10_nm_film_percent": 20, "width_of_hyperbolic_range_eV": 0.68, "absorption_of_a_small_sphere_in_water_um2_per_um3": {"400 to 700 nm": 11, "700 to 1350 nm": 5.5}, "mean_interband_ε2_from_800_to_2500_nm": 14}, "structure": {"cell": {"a": 3.117, "b": 3.627, "c": 6.102}, "sites": [["Ir", "2q", 0, 0, 0.2477], ["Zr", "1f", 0.5, 0.5, 0], ["In", "1h", 0.5, 0.5, 0.5]], "relaxed_in": "r²SCAN", "starting_structure": "a calculated one from the Alexandria database"}, "ground_state": {"method": "r²SCAN", "program": "dft", "energy_above_hull_meV_per_atom": 67, "magnetic_order": "none"}, "notes_on_the_results": {"notes": ["The free electrons' plasma energy is 5.08 eV (4.7 along a, 7.0 along b and 2.3 along c). The plasmon is given for light polarised along b, where the crystal conducts best. That polarisation's ε₁ first rises through zero at 1.78 eV, but with an ε₂ of 14 that is too damped to count as a plasmon. The lowest zero that is sharp, or has little loss, is the plasmon at 14.42 eV.", "Up to 8 eV, the mean ε₂ of the transitions between bands has local peaks of 18 at 0.8 eV and 22 at 2.3 eV. For light polarised along b, the ε₂ of the transitions between bands is already over 1 at 0.3 eV, the lowest energy that is looked at, so no onset is given. A clear window, in which it stays under 1 just above the plasmon, is looked for only where the plasmon lies under 5 eV.", "At 633 nm, by axis, ε is 12 + 19i along a, 2.8 + 13i along b and 19 + 32i along c. Depending on the polarisation, it reflects 48% along a, 43% along b and 56% along c, a contrast of 13 points.", "The absorption of a small sphere of it in water has no strong, clear peak between 0.5 and 5 eV, but rises to 37 μm² per μm³ by 5 eV. The sphere's plasmon needs ε₁ near −3.5 and a small ε₂.", "From 0.47 eV to 1.15 eV the crystal is hyperbolic: ε₁ is negative for one polarisation and positive for another, and in both larger in size than ε₂. The loss matters least at 1.02 eV, where ε is −7.0 + 19i along a, −25 + 13i along b and 23 + 11i along c. Its lower end is set by the positive ε₁, and just beyond it ε is 9.6 + 11i along c. Its upper end is set by the negative ε₁, and just beyond it ε is −14 + 14i along b.", "The remaining notes are on the crystal's structure and ground state.", "The crystal lies 67 meV per atom above another structure of this formula, one from OQMD in space group I4/mmm."]}, "run_times": {"this_property": ["r²SCAN single point with independent-particle optics (4 atoms, 800 k-points, 400-point k-mesh for the optics, 68 bands, k·p interpolation between the k-points): 48 s on 4 vCPUs (Intel Xeon)."]}}